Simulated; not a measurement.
{"formula": "AuCl", "space_group": "I4_1/amd", "property": "electric field gradients and quadrupole couplings", "method": {"name": "r²SCAN+rVV10", "program": "dft", "known_error": "These runs use's own PAW data, which differ from the ground state's."}, "notes": ["The gradients are for atoms at rest. Vzz is the tensor's principal value of largest size. A coupling is the size of eQVzz/h, for the isotope's tabulated quadrupole moment Q (Stone, IAEA, INDC(NDS)-0833, 2021).", "Spin–orbit coupling is left out, which can move the gradients at and beside Au. In our tests it moved some heavy elements' by next to nothing, and Bi's in Bi₂Se₃ by over half.", "The remaining notes are on the crystal's structure and ground state.", "In our tests on compounds of Rh, Ir, Pd, Pt or Au with oxygen or a halogen, the gap in r²SCAN+rVV10 was typically 30 to 50% narrower than HSE06's, which may itself be too wide.", "With spin–orbit coupling a gap in r²SCAN+rVV10 is usually too narrow, so it needn't be nearer the real one than the gap without."], "values": {"sites": {"Au": {"Vzz_1e21_V_per_m2": -31.4, "asymmetry": 0.07, "Vzz_axis": "towards a neighbouring Cl", "isotope": "197Au", "quadrupole_coupling_size_MHz": 416, "highest_NQR_line_MHz": 208}, "Cl": {"Vzz_1e21_V_per_m2": -19.3, "asymmetry": 0.22, "isotope": "35Cl", "quadrupole_coupling_size_MHz": 38.2, "highest_NQR_line_MHz": 19.2}}}, "structure": {"origin_choice": 2, "cell": {"a": 6.723, "c": 8.588}, "sites": [["Au", "8c", 0, 0, 0], ["Cl", "8e", 0, 0.25, 0.1844]], "relaxed_in": "r²SCAN+rVV10", "starting_structure": "a calculated one from the Materials Project"}, "ground_state": {"method": "r²SCAN+rVV10", "program": "dft", "energy_above_hull_meV_per_atom": 9, "magnetic_order": "none"}, "notes_on_the_results": {"notes": ["Among the atoms of Au, Vzz lies along 4 different directions.", "By Löwdin's projections in the DFT code, Au's d orbitals hold 9.70 electrons, and dxy + dx²−y² − (dxz + dyz)/2 − dz² is +0.24, with z along the axis of Vzz. These counts move charge from anions to cations, so they compare only between sites with like neighbours, and to about 0.03 electron. A positive imbalance makes Vzz more positive, but uneven p orbitals, which aren't counted, often outweigh it.", "The gradient at Au is less sure than the known error says. Those of linear gold(I) were 11 to 38% too small, and those of square-planar gold(III) up to 1.9 mm/s off, most of all where the measured one is near zero."]}, "run_times": {"this_property": ["r²SCAN+rVV10 single point with electric field gradients (8 atoms, 192 k-points): 19 s on 4 vCPUs (Intel Xeon).", "r²SCAN+rVV10 single point (8 atoms, 192 k-points): 12 s on 4 vCPUs (AMD EPYC).", "Together these used 2.1 vCPU-minutes."]}}